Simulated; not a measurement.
{"formula": "NaZr2AsTe2", "space_group": "R-3m", "property": "electric field gradients and quadrupole couplings", "method": {"name": "r²SCAN+rVV10", "program": "dft", "known_error": "In our tests on 74 crystals, 83 quadrupole couplings of various elements lay typically 10% from the measured ones, and within 25% four times in five, though small ones can be far off."}, "notes": ["The gradients are for atoms at rest. Vzz is the tensor's principal value of largest size. A coupling is the size of eQVzz/h, for the isotope's tabulated quadrupole moment Q (Stone, IAEA, INDC(NDS)-0833, 2021).", "Spin–orbit coupling is left out, which can move the gradients at and beside Te. In our tests it moved some heavy elements' by next to nothing, and Bi's in Bi₂Se₃ by over half."], "caution": "Some of these results are doubtful; see the notes after them.", "structure": {"cell": {"a": 4.007, "c": 32.237}, "sites": [["Na", "3a", 0, 0, 0], ["Zr", "6c", 0, 0, 0.1235], ["As", "3b", 0, 0, 0.5], ["Te", "6c", 0, 0, 0.2672]], "relaxed_in": "r²SCAN+rVV10", "starting_structure": "a calculated one from the Open Quantum Materials Database"}, "values": {"sites": {"Na": {"Vzz_1e21_V_per_m2": -0.41, "asymmetry": 0.0, "isotope": "23Na", "quadrupole_coupling_size_MHz": 1.02, "highest_NQR_line_MHz": 0.511}, "Zr": {"Vzz_1e21_V_per_m2": -1.58, "asymmetry": 0.0, "isotope": "91Zr", "quadrupole_coupling_size_MHz": 6.71, "highest_NQR_line_MHz": 2.01}, "As": {"Vzz_1e21_V_per_m2": 0.39, "asymmetry": 0.0, "Vzz_axis": "along c", "isotope": "75As", "quadrupole_coupling_size_MHz": 2.94, "highest_NQR_line_MHz": 1.47}, "Te": {"Vzz_1e21_V_per_m2": -0.15, "asymmetry": 0.0}}}, "ground_state": {"method": "r²SCAN+rVV10", "program": "dft", "energy_above_hull_meV_per_atom": 0, "magnetic_order": "none"}, "notes_on_the_results": {"notes": ["By Löwdin's projections, As's p orbital along the axis of Vzz holds 1.31 electrons, and the two across it 1.31 each on average. These counts move charge from anions to cations, so they compare only between sites with like neighbours, and to about 0.03 electron. In our tests an imbalance of under 0.2 electron followed the gradient poorly.", "At Na, Zr and Te, a coarser mesh of k-points may change the gradient by up to a quarter, or by 0.04 × 10²¹ V/m² where it is small."]}, "run_times": {"this_property": ["r²SCAN+rVV10 single point with electric field gradients, 2 runs (6 atoms): 7 s (1,352 k-points) and 11 s (2,646 k-points) on 16 vCPUs.", "r²SCAN+rVV10 single point (6 atoms, 722 k-points): 21 s on 4 vCPUs (AMD EPYC).", "Together these used 6.2 vCPU-minutes."]}}